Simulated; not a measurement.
{"formula": "Pr2Ni2I", "space_group": "Cmcm", "property": "orbital make-up of the electronic states", "method": {"name": "r²SCAN+rVV10, with Löwdin's projections of the states", "program": "our DFT code", "known_error": "In our tests on 61 crystals, our DFT code and VASP agreed within 0.05 eV on a centre and 1 point on a share nine times in ten, but another choice of orbitals often changes a share by 10 to 60% of itself, and typically moves a centre by 0.1 eV, or by 0.3 for an early metal's d and 0.7 for a metal's p."}, "notes": ["Our DFT code projects the states on free atoms' orbitals, made orthogonal by Löwdin's method, and our own script averages over energy, so counts and shares are approximate.", "A shell's centre is the mean energy of the middle 80% of its filled states, over all its element's atoms, and its marks are the means around their 10% and 90% points. Its count includes its share of the bonds, so a formally empty shell has one too.", "Energies are from the Fermi level, and states are counted down to −12 eV, or −17 for Pr 5d and I 5p. A shell may have gaps between its marks, so its centre is a mean and needn't be a level. Weight in a distant band can pull a mark far out, and the centre too.", "Densities of states are of both spins, and are converged to about 5%, except beside narrow peaks and in dips. Those at the Fermi level are averaged over about 0.1 eV, so beside a steep edge they take in its tail.", "The rest of the states lies in shells that aren't named, such as most elements' outer s, or in no orbital, as between the atoms. Most metals' empty p shells aren't projected on, so their neighbours' counts and shares take in part of that weight.", "The d shell of Pr is wide enough to take in part of the neighbours' states, so its weight in the filled states and at the Fermi level can be too high.", "These states are calculated without spin–orbit coupling, which would split I 5p.", "The remaining notes are on the crystal's structure and ground state.", "Pr is calculated as trivalent, with its 4f electrons held in the core, so their moment and levels are left out. Its PAW file is pslibrary's, regenerated with an added f projector that was set by agreement with VASP."], "caution": "The crystal's structure or ground state is in some doubt; see the notes after the results.", "structure": {"cell": {"a": 4.058, "b": 7.037, "c": 17.431}, "sites": [["Pr", "8f", 0, 0.0212, 0.1054], ["Ni", "8f", 0, 0.3335, 0.5004], ["I", "4c", 0, 0.3509, 0.25]], "relaxed_in": "r²SCAN+rVV10", "starting_structure": "a calculated one from the Materials Project"}, "values": {"filled_shells": {"Pr 5d": {"electrons_per_atom": 2.3, "centre_eV": -2.37, "lower_mark_eV": -5.3, "upper_mark_eV": -0.3}, "Ni 3d": {"electrons_per_atom": 8.8, "centre_eV": -2.1, "lower_mark_eV": -3.1, "upper_mark_eV": -0.9}, "I 5p": {"electrons_per_atom": 5.2, "centre_eV": -5.07, "lower_mark_eV": -6.1, "upper_mark_eV": -3.7}}, "states_at_the_fermi_level_per_eV_per_atom": 0.63, "mean_states_per_eV_per_atom_in_ranges_from_the_fermi_level": {"−1.5 to 0 eV": 0.9, "−0.3 to 0 eV": 0.69, "0 to 0.3 eV": 0.69, "0 to 1.5 eV": 0.87}, "shares_at_the_fermi_level_percent": {"Ni 3d": 54, "Pr 5d": 34, "I 5p": 1, "the rest": 11}, "states_at_the_fermi_level_per_eV_per_atom_of_its_element": {"Pr 5d": 0.54, "Ni 3d": 0.85, "I 5p": 0.032}}, "ground_state": {"method": "r²SCAN+rVV10", "program": "our DFT code", "energy_above_hull_meV_per_atom": 0, "magnetic_order_without_4f_moments": "ferromagnetic", "kind_of_order_is_decided_in_this_method": false}, "notes_on_the_results": {"notes": ["Within 1.5 eV of the Fermi level the density of states, per eV and atom and averaged over about 0.1 eV, is highest (1.38) at −1.25 eV. Within 1.5 eV of the Fermi level it is lowest (0.42) at −0.75 eV.", "The remaining notes are on the crystal's structure and ground state.", "The crystal's relaxation began in space group P6_3/mmc with 10 atoms in the primitive cell, and didn't keep that symmetry.", "The magnetic order is undecided, since the lowest states are too close to rank with confidence. DFT often gives a metal weak moments, outside its 4f shells, that the real one lacks, so this one's may not be real."]}, "run_times": {"this_property": ["Our DFT code, r²SCAN+rVV10 single point with density of states (20 atoms, 135 k-points, 640-point k-mesh for the density of states, spin-polarised): 8.7 min on 16 vCPUs (AMD EPYC)."]}}